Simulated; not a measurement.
{"material": "AlN with Sc on 25% of the cation sites, as a (0001) film at -3% biaxial strain", "wanted": "its permittivity, stiffness and piezoelectric constants", "series": ["AlN with n Sc on cation sites, in a cell of 48 formula units, as a film at -3% strain: the number n changes", "AlN with 12 Sc on cation sites, in a cell of 48 formula units, as a film: the strain changes"], "method": "Plane-wave PAW DFT in our DFT code, at 0 K, in a neutral periodic cell of 48 formula units, Al36Sc12N48, with a smooth cutoff centred at 570 eV (510 in HSE06). Structures were searched with the learned potential PET-MAD, and relaxed on the forces of r²SCAN+rVV10. The cations are in one fixed quasi-random arrangement. The film is a bulk cell with no surfaces, whose plane is held at this strain from the same composition's stress-free wurtzite phase (positive is tensile). Its height is free. Values in r²SCAN, PBEsol and LDA are each relaxed again in that functional, on its own lattice. Gaps are between the last filled and the first empty level on four k-points that include Γ, after a search for lower electronic states, and HSE06's are on the r²SCAN+rVV10 structures. Optical permittivities and Born charges are by perturbation theory, on k-points that our DFT code refines. The ions' harmonic response, the stiffness and the Berry phases are by finite differences on the k-point (¼, ¼, ¼).", "definitions": "Permittivities are relative and at fixed strain, stiffnesses are at fixed field, and piezoelectric constants are the proper ones. All are those of one domain, with no part from moving walls, hopping defects or a change of phase. Axis 3 is c, from a cation to the anion that it bonds along c, and the tensors are averaged about it. d33f = e33/C33 and e31f = e31 − e33·C13/C33 are a clamped film's, kt² = e33²/(e33² + ε₀·ε33·C33), and the sound speed is the longitudinal one at open circuit. Stiffnesses are the slopes of the stress in the strained state, and C13 is that of σ3. The effective polar frequency is that at which one vibration with all the Born charges' strength would give the ions' part of the permittivity. The shifts are means along axis 3, for a field or a strain along it, and linearity is tested only there. Coordinations are Hoppe's effective ones.", "known_errors": ["Mean errors of r²SCAN+rVV10 against measurements at room temperature, with marks that were set beforehand: undoped wurtzites' stiffness, 5% on 15 values (mark 10%); undoped wurtzites' piezoelectric constants, 17% on 6 values (mark 20%); undoped wurtzites' static permittivity, 8% on 5 values (mark 15%); AlScN's stiffness, 5% on 14 values (mark 10%) and 8% on 6 changes with doping (mark 50%); AlScN's piezoelectric constants e, 10% on 11 values (mark 20%) and 22% on 2 changes with doping (mark 50%); AlScN's piezoelectric constants d, 13% on 7 values (mark 30%); d33 in wurtzite alloys other than AlScN, 57% on 4 values (mark 30%), which misses; their gain in d33, 37% on 6 changes with doping (mark 50%); AlN alloys' coupling, 36% on 7 values (mark 30%) and 65% on 2 changes with doping (mark 50%), which misses; AlN alloys' sound speed, 6% on 5 values (mark 7%) and 20% on 3 changes with doping (mark 50%); AlN alloys' static permittivity, 19% on 8 values (mark 20%); wurtzites' optical permittivity, 12% on 11 values (mark 10%) and 37% on 5 changes with doping (mark 50%), which misses.", "For AlN and its alloys alone, the sizes were off by these amounts: static permittivity −35 to +15% (9 values); constants e −13 to +24% (14 values); constants d −22 to +28% (9 values); coupling −4 to +94% (7 values); stiffness −16 to +14% (19 values); optical permittivity −6 to −3% (3 values).", "Most alloys' measured values are films' or resonators', and laboratories differ by up to about half, so that error may not all be the method's. Strained films, GaN's piezoelectric constants and hosts other than AlN, GaN and ZnO weren't checked against measurements.", "Against denser k-meshes, in three alloys, the semilocal permittivities, stiffnesses and e33 moved by 0.2% at most, and the shears' e by under 2%.", "In 8 polar cells VASP, along our DFT code's patterns of shifts, differed on average by 12.6% in the ions' part of ε33, 1.2% in e33 and 0.3% in C33.", "In 12 nitride alloys, the standard deviation between two or three quasi-random arrangements was 0 to 8% in e33, 1 to 12% in d33f and 0 to 5% in ε33."], "phases": {"wurtzite": {"static_permittivity_33": {"r²SCAN+rVV10": 10.58, "r²SCAN": 10.62, "PBEsol": 11.24, "LDA": 11.02}, "static_permittivity_11": {"r²SCAN+rVV10": 8.77, "r²SCAN": 8.79, "PBEsol": 9.32, "LDA": 9.16}, "optical_permittivity_33": {"r²SCAN+rVV10": 4.97, "r²SCAN": 4.95, "PBEsol": 5.42, "LDA": 5.36}, "optical_permittivity_11": {"r²SCAN+rVV10": 4.77, "r²SCAN": 4.75, "PBEsol": 5.18, "LDA": 5.13}, "e33_C_per_m2": {"r²SCAN+rVV10": 1.38, "r²SCAN": 1.32, "PBEsol": 1.43, "LDA": 1.53}, "e31_C_per_m2": {"r²SCAN+rVV10": -0.8, "r²SCAN": -0.78, "PBEsol": -0.8, "LDA": -0.83}, "e15_C_per_m2": {"r²SCAN+rVV10": -0.5, "r²SCAN": -0.48, "PBEsol": -0.51, "LDA": -0.52}, "d33f_pm_per_V": {"r²SCAN+rVV10": 4.19, "r²SCAN": 4.01, "PBEsol": 4.68, "LDA": 4.83}, "e31f_C_per_m2": {"r²SCAN+rVV10": -1.37, "r²SCAN": -1.31, "PBEsol": -1.43, "LDA": -1.52}, "thickness_coupling_kt2_percent": {"r²SCAN+rVV10": 5.8, "r²SCAN": 5.3, "PBEsol": 6.3, "LDA": 7.0}, "C33_GPa": {"r²SCAN+rVV10": 330, "r²SCAN": 331, "PBEsol": 306, "LDA": 317}, "C11_GPa": {"r²SCAN+rVV10": 367, "r²SCAN": 367, "PBEsol": 343, "LDA": 358}, "C12_GPa": {"r²SCAN+rVV10": 177, "r²SCAN": 174, "PBEsol": 171, "LDA": 180}, "C13_GPa": {"r²SCAN+rVV10": 136, "r²SCAN": 134, "PBEsol": 134, "LDA": 143}, "C44_GPa": {"r²SCAN+rVV10": 85, "r²SCAN": 86, "PBEsol": 78, "LDA": 81}, "sound_speed_along_c_km_per_s": {"r²SCAN+rVV10": 10.04, "r²SCAN": 10.04, "PBEsol": 9.71, "LDA": 9.8}, "gap_eV": {"r²SCAN+rVV10": 4.04, "r²SCAN": 4.07, "PBEsol": 3.61, "LDA": 3.59, "HSE06": 4.96}, "lattice_constants_A": {"r²SCAN+rVV10": [3.124, 5.141], "r²SCAN": [3.127, 5.149], "PBEsol": [3.13, 5.143], "LDA": [3.107, 5.098]}, "what_explains_them_in_r²SCAN+rVV10": {"c_over_a": 1.646, "mean_u": 0.3782, "least_and_most_buckling_of_a_column_A": [0.44, 0.71], "volume_per_cation_site_A3": 21.72, "density_g_per_cm3": 3.477, "by_element": {"Al": {"coordination": 4.0, "bond_A": 1.878, "bader_charge_e": 2.5, "born_charge_11_33_e": [2.59, 2.7], "shift_against_N_pm_per_MV_per_cm": 0.21, "shift_against_N_pm_per_percent_of_strain": 0.64}, "Sc": {"coordination": 4.0, "bond_A": 2.045, "bader_charge_e": 1.87, "born_charge_11_33_e": [3.03, 3.16], "shift_against_N_pm_per_MV_per_cm": 0.32, "shift_against_N_pm_per_percent_of_strain": 2.01}, "N": {"coordination": 3.8, "bond_A": 1.906, "bader_charge_e": -2.34, "born_charge_11_33_e": [-2.7, -2.81]}}, "mean_stress_in_the_plane_GPa": -11.7, "effective_polar_frequency_11_33_per_cm": [657, 578], "ions'_part_of_the_permittivity_33": {"linear": 5.61, "between fields of ±1 MV/cm": 5.6}, "with_the_ions_clamped": {"e33_C_per_m2": -0.69, "C33_GPa": 440}, "ions'_part_of_e33_C_per_m2": {"linear": 2.07, "between strains of ±0.5%": 2.08}}, "second_code": {"method": "VASP 6.6.1, in r²SCAN+rVV10 at 600 eV on a shifted 2×2×2 k-mesh, from its own forces, stresses and Berry phases at our DFT code's structure, with the ions free only along our DFT code's patterns of shifts", "ions'_part_of_the_permittivity_33": {"our DFT code": 5.61, "VASP": 5.5}, "e33_C_per_m2": {"our DFT code": 1.38, "VASP": 1.4}, "C33_GPa": {"our DFT code": 330, "VASP": 331}}}}, "changes": {"from": "AlN with Sc on 25% of the cation sites, as a (0001) film at 0% biaxial strain", "the wurtzite phase's static permittivity along c": {"r²SCAN+rVV10": -1.39, "r²SCAN": -1.36, "PBEsol": -1.56, "LDA": -1.56, "methods_agree_on_the_sign": "yes"}, "the wurtzite phase's e33, in C/m²": {"r²SCAN+rVV10": -0.87, "r²SCAN": -0.85, "PBEsol": -0.94, "LDA": -0.97, "methods_agree_on_the_sign": "yes"}, "the wurtzite phase's d33 with its plane clamped, in pm/V": {"r²SCAN+rVV10": -4.87, "r²SCAN": -4.66, "PBEsol": -5.88, "LDA": -6.03, "methods_agree_on_the_sign": "yes"}, "the wurtzite phase's thickness coupling kt², in %": {"r²SCAN+rVV10": -10.3, "r²SCAN": -9.8, "PBEsol": -11.8, "LDA": -12.6, "methods_agree_on_the_sign": "yes"}, "the wurtzite phase's C33, in GPa": {"r²SCAN+rVV10": 82, "r²SCAN": 80, "PBEsol": 82, "LDA": 87, "methods_agree_on_the_sign": "yes"}}, "r²SCAN+rVV10_structure_of_the_wurtzite_phase": {"cell_A": [[9.371, 0.0, 0.0], [0.0, 10.82, 0.0], [0.0, 0.0, 10.282]], "fractional_positions": {"Al": "0.9995 0.0038 0.9977; 0.1611 0.2519 0.0023; 0.9985 0.1639 0.2491; 0.1622 0.4138 0.2468; 0.9935 0.0017 0.5012; 0.1542 0.2535 0.4987; 0.9950 0.1681 0.7502; 0.1576 0.4153 0.7527; 0.9983 0.4984 0.9962; 0.0013 0.6696 0.2530; 0.1581 0.9207 0.2580; 0.9947 0.4992 0.5037; 0.1566 0.7522 0.5023; 0.9920 0.6648 0.7461; 0.1587 0.9181 0.7453; 0.3290 0.1736 0.2605; 0.5036 0.4113 0.2550; 0.5079 0.2495 0.4957; 0.3313 0.4961 0.0060; 0.5030 0.7483 0.9955; 0.5059 0.9215 0.2577; 0.5090 0.7505 0.5058; 0.5054 0.9141 0.7444; 0.8359 0.2490 0.9966; 0.6706 0.1620 0.2585; 0.6743 0.9977 0.5015; 0.8340 0.2492 0.5041; 0.6738 0.1635 0.7440; 0.8370 0.4162 0.7506; 0.6683 0.5028 0.9971; 0.8364 0.7481 0.9958; 0.8389 0.9187 0.2519; 0.6744 0.5014 0.5059; 0.8343 0.7505 0.5024; 0.6757 0.6702 0.7511; 0.8387 0.9157 0.7469", "Sc": "0.1542 0.7499 0.9986; 0.3314 0.9975 0.0096; 0.5054 0.2534 0.0084; 0.3331 0.9974 0.4862; 0.3285 0.1640 0.7421; 0.5052 0.4155 0.7467; 0.3344 0.6707 0.2474; 0.3283 0.4957 0.4918; 0.3312 0.6701 0.7473; 0.6733 0.9955 0.9970; 0.8368 0.4137 0.2485; 0.6696 0.6718 0.2464", "N": "0.0007 0.0025 0.1852; 0.1619 0.2485 0.1889; 0.9953 0.1646 0.4357; 0.1448 0.4124 0.4288; 0.9974 0.0055 0.6859; 0.1481 0.2562 0.6826; 0.9996 0.1684 0.9369; 0.1643 0.4161 0.9401; 0.0120 0.5100 0.1798; 0.1567 0.7605 0.1983; 0.9960 0.6631 0.4394; 0.1461 0.9127 0.4389; 0.9988 0.5005 0.6891; 0.1475 0.7554 0.6873; 0.9846 0.6553 0.9276; 0.1566 0.9247 0.9281; 0.3316 0.0036 0.2217; 0.5027 0.2441 0.2105; 0.3288 0.1858 0.4453; 0.5181 0.4145 0.4398; 0.3326 0.9827 0.6882; 0.5134 0.2399 0.6780; 0.3245 0.1734 0.9438; 0.5000 0.4285 0.9449; 0.3343 0.4842 0.1946; 0.5014 0.7689 0.1765; 0.3332 0.6823 0.4532; 0.5195 0.9096 0.4388; 0.3191 0.4919 0.6891; 0.5167 0.7516 0.6874; 0.3386 0.6605 0.9535; 0.4993 0.9067 0.9262; 0.6704 0.0000 0.2003; 0.8322 0.2362 0.1817; 0.6725 0.1629 0.4426; 0.8330 0.4142 0.4505; 0.6725 0.9979 0.6887; 0.8340 0.2514 0.6889; 0.6779 0.1705 0.9260; 0.8329 0.4146 0.9404; 0.6569 0.4950 0.1798; 0.8484 0.7581 0.1808; 0.6704 0.6647 0.4479; 0.8355 0.9143 0.4384; 0.6829 0.5083 0.6895; 0.8350 0.7531 0.6864; 0.6700 0.6681 0.9398; 0.8497 0.9088 0.9307"}}, "run_times": ["one phase's search with PET-MAD, and its r²SCAN+rVV10 relaxations in our DFT code (96 atoms): 156 s on 4 vCPUs (AMD EPYC).", "one phase's search with PET-MAD, and its r²SCAN+rVV10 relaxations in our DFT code (96 atoms): 131 s on 8 vCPUs (AMD EPYC).", "one phase's r²SCAN+rVV10 relaxations in our DFT code as a clamped film, with starts and steps from PET-MAD (96 atoms): 177 s on 4 vCPUs (AMD EPYC).", "r²SCAN+rVV10 relaxations and responses to fields and strains, for 1 phase, in our DFT code (96 atoms): 801 s on 8 vCPUs (AMD EPYC).", "the phases relaxed again in r²SCAN, in our DFT code, with steps from PET-MAD (96 atoms): 70 s on 4 vCPUs (AMD EPYC).", "r²SCAN relaxations and responses to fields and strains, for 1 phase, in our DFT code (96 atoms): 518 s on 8 vCPUs (AMD EPYC).", "the phases relaxed again in PBEsol, in our DFT code, with steps from PET-MAD (96 atoms): 64 s on 4 vCPUs (AMD EPYC).", "PBEsol relaxations and responses to fields and strains, for 1 phase, in our DFT code (96 atoms): 392 s on 8 vCPUs (AMD EPYC).", "the phases relaxed again in LDA, in our DFT code, with steps from PET-MAD (96 atoms): 68 s on 4 vCPUs (AMD EPYC).", "LDA relaxations and responses to fields and strains, for 1 phase, in our DFT code (96 atoms): 268 s on 8 vCPUs (AMD EPYC).", "HSE06 single points in our DFT code, with a search for lower electronic states (96 atoms): 15 s on one H200."]}